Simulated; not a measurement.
{"formula": "Ra2AgF8", "space_group": "Immm", "property": "refractive index and optical absorption", "method": {"name": "r²SCAN by independent particles, moved to HSE06's gap, without excitons, local fields, phonons or spin–orbit coupling", "program": "dft", "known_error": "We have no test on magnets, and in our tests on 54 other crystals with direct gaps over 1.2 eV, it missed the refractive index measured below the gap by 3% on average."}, "notes": ["The onsets share the error of HSE06's gap. We have no test on such magnets, and in our tests on 44 magnetic insulators of 3d metals HSE06 missed the measured gap by 0.7 eV on average.", "The remaining notes are on the crystal's structure and ground state.", "Nearly all the compounds of Ra from which the hull is built are copies of like elements' compounds, so a missing competing phase is likelier than usual.", "Where the moments lie on non-metals, the gap in r²SCAN can be far narrower than a hybrid functional's.", "r²SCAN can choose the wrong magnetic order, or give one to a crystal that really has none."], "caution": "Some of these results are doubtful; see the notes after them.", "values": {"refractive_index_at_long_wavelengths": 1.73, "electronic_permittivity": 2.99, "refractive_index_at_589_nm": 1.79, "refractive_index_at_589_nm_by_polarisation": {"along a": 1.54, "along b": 1.93, "along c": 1.86}, "birefringence_at_long_wavelengths": 0.317, "birefringence_at_589_nm": 0.383, "abbe_number": 15, "onset_of_direct_absorption_at_1_per_μm_eV": 3.2, "onset_above_band_gap_eV": 0.4, "onset_of_direct_absorption_at_10_per_μm_eV": 4.08, "direct_absorption_at_589_nm_per_μm": 0, "efficiency_of_an_ideal_solar_cell_0.5_μm_thick_by_direct_absorption_percent": 3.7}, "structure": {"cell": {"a": 4.859, "b": 5.335, "c": 13.745}, "sites": [["Ag", "2a", 0, 0, 0], ["Ra", "4i", 0, 0, 0.3282], ["F", "4h", 0, 0.3145, 0.5], ["F", "4j", 0.5, 0, 0.2253], ["F", "8l", 0, 0.2455, 0.1041]], "relaxed_in": "r²SCAN", "starting_structure": "a guess, made by putting other elements into another crystal's structure, with its cell estimated from like compounds, by learned potentials and a fit to DFT's volumes"}, "ground_state": {"method": "r²SCAN", "program": "dft", "energy_above_hull_meV_per_atom": 34, "magnetic_order": "antiferromagnetic", "kind_of_order_is_decided_in_this_method": false}, "notes_on_the_results": {"notes": ["Every transition is moved up by 1.93 eV, which makes the least direct gap 2.81 eV, as in HSE06. That is also its band gap, to within 0.02 eV.", "The transition across r²SCAN's least direct gap is forbidden or nearly so: its Kane energy 2|p|²/m is under 0.01 eV. No transition at that point up to 3.0 eV higher has a mean Kane energy of 1 eV.", "Direct absorption that is under 1 per μm, but can still matter in a thick piece, begins at the least direct gap of 2.81 eV.", "Some polarisation reaches 1 per μm at 3.04 eV, and at 3.28 eV all of them do, a spread of 0.24 eV. By axis, it is first reached at 3.28 eV along a, 3.04 eV along b and 3.21 eV along c.", "Up to 10 eV, the mean ε₂, smoothed by 0.1 eV, has peaks of 3.2 at 4.3 eV, 3.5 at 5.6 eV and 5.4 at 6.8 eV.", "Sunlight (AM1.5G) offers 3.2 mA/cm² above the band gap of 2.79 eV, of which a film 500 nm thick on a mirror, with no reflection at its front, absorbs 1.6. With only the radiative loss of a perfect absorber with that gap, a film's efficiency would be 3.7%. That is as uncertain as the absorption near the edge.", "The shift exceeds the gap that it corrects, so the strength of the absorption near the edge is uncertain. Where that absorption is strong, the index is uncertain too, even at long wavelengths. In a magnet one shift for all transitions is crude, and those within an ion's own shell, which colour many such crystals, are missing.", "The remaining notes are on the crystal's structure and ground state.", "The magnetic order is undecided, since the lowest states are too close to rank with confidence.", "The gap depends on the order: in r²SCAN and on the same k-points, another state, with a net moment of 1.0 μB per formula unit, has a gap that is 0.18 eV narrower."]}, "run_times": {"this_property": ["HSE06 single point with band energies (22 atoms, 15 k-points, bands at 7 k-points, spin-polarised): 56 s on 32 vCPUs (Intel Xeon).", "r²SCAN single point with independent-particle optics, 2 runs (22 atoms, 120 k-points, spin-polarised): 49 s (1 k-point for the optics, 50 empty bands) and 19 min (93 empty bands, k·p interpolation between the k-points) on 16 vCPUs (Intel Xeon).", "Together these used 5.8 vCPU-hours."]}}